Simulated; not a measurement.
{"formula": "MgGeF4", "space_group": "C2", "property": "orbital make-up of the electronic states", "method": {"name": "r²SCAN+rVV10, with Löwdin's projections of the states", "program": "our DFT code", "known_error": "In our tests on 61 crystals, our DFT code and VASP agreed within 0.05 eV on a centre and 1 point on a share nine times in ten, but another choice of orbitals often changes a share by 10 to 60% of itself, and typically moves a centre by 0.1 eV, or by 0.3 for an early metal's d and 0.7 for a metal's p."}, "notes": ["Our DFT code projects the states on free atoms' orbitals, made orthogonal by Löwdin's method, and our own script averages over energy, so counts and shares are approximate.", "A shell's centre is the mean energy of the middle 80% of its filled states, over all its element's atoms, and its marks are the means around their 10% and 90% points. Its count includes its share of the bonds, so a formally empty shell has one too.", "What a shell has below the lowest energy that is counted, as in the 2s bands of N, O and F, is left out, so its count can be short.", "Energies are from the valence-band top, and states are counted down to −12 eV, or −17 for Ge 4s. A shell may have gaps between its marks, so its centre is a mean and needn't be a level. Weight in a distant band can pull a mark far out, and the centre too.", "The shares of the highest filled and the lowest empty state are means over any states that are degenerate with them. Those within 0.3 eV can differ, since a flatter band nearby can outweigh that state.", "The rest of the states lies in shells that aren't named, such as most elements' outer s, or in no orbital, as between the atoms. Most metals' empty p shells aren't projected on, so their neighbours' counts and shares take in part of that weight.", "The remaining notes are on the crystal's structure and ground state.", "The gap of a halide in r²SCAN+rVV10 is typically 25 to 35% too narrow, by our tests."], "values": {"filled_shells": {"Ge 4s": {"electrons_per_atom": 1.7, "centre_eV": -3.62, "lower_mark_eV": -7.8, "upper_mark_eV": -0.2}, "Ge 4p": {"electrons_per_atom": 1.0, "centre_eV": -3.18, "lower_mark_eV": -5.4, "upper_mark_eV": -0.3}, "F 2p": {"electrons_per_atom": 5.7, "centre_eV": -3.59, "lower_mark_eV": -5.8, "upper_mark_eV": -1.9}}, "shares_within_0.3_eV_of_the_valence_band_top_percent": {"Ge 4s": 51, "F 2p": 31, "Ge 4p": 16, "the rest": 2}, "shares_within_0.3_eV_of_the_conduction_band_bottom_percent": {"Ge 4p": 78, "F 2p": 11, "Ge 4s": 1, "the rest": 10}, "shares_of_the_highest_filled_state_percent": {"Ge 4s": 53, "F 2p": 29, "Ge 4p": 16, "the rest": 1}, "shares_of_the_lowest_empty_state_percent": {"Ge 4p": 81, "F 2p": 10, "the rest": 9}}, "structure": {"cell": {"a": 13.432, "b": 5.554, "c": 4.689, "beta": 110.22}, "sites": [["Mg", "2a", 0, 0, 0], ["Mg", "2b", 0, 0.4521, 0.5], ["Ge", "4c", 0.1938, 0.8059, 0.6624], ["F", "4c", 0.0592, 0.7438, 0.3224], ["F", "4c", 0.063, 0.2302, 0.3086], ["F", "4c", 0.1321, 0.9841, 0.8923], ["F", "4c", 0.1454, 0.5323, 0.8095]], "relaxed_in": "r²SCAN+rVV10", "starting_structure": "a calculated one from the Alexandria database"}, "ground_state": {"method": "r²SCAN+rVV10", "program": "our DFT code", "energy_above_hull_meV_per_atom": 92, "magnetic_order": "none"}, "notes_on_the_results": {"notes": ["The remaining notes are on the crystal's structure and ground state.", "The crystal's relaxation began in space group P1 with 12 atoms in the primitive cell, and ended within 0.03 Å of the higher symmetry of space group C2."]}, "run_times": {"this_property": ["Our DFT code, r²SCAN+rVV10 single point with density of states (12 atoms, 120 k-points, 1,287-point k-mesh for the density of states): 58 s on 16 vCPUs (AMD EPYC)."]}}